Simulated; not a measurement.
{"compound": "Mg(thf)(C5H5)2", "formula": "C14H18MgO", "g_per_mol": 226.6, "ligands_with_charges_guessed_from_their_bond_lengths": {"thf": "C1CCOC1, bound by 1 O", "C5H5": "c1cc[cH-]c1, bound by 5 C"}, "crystal": "The start is a measured structure (at 193 K, Kim et al., 2007, doi:10.1021/ic701037t; COD 4339018). As it's used here, it's in C2/c and is made of molecules, with 2 C14H18MgO in a primitive cell.", "method": "Plane-wave PAW DFT in VASP 6.6.1, at 520 eV, without spin–orbit coupling. rev-vdW-DF2 relaxed the crystal, with its cell and in its starting symmetry unless a mode at Γ proved clearly unstable, and the free molecule. r²SCAN-D4, r²SCAN+rVV10 and, in all but the dearest crystals, PBE0-D4 are single points on those structures. The compound is taken to stay this crystal and to evaporate whole: melting, other crystal forms, the loss of a ligand and decomposition weren't calculated, so a value doesn't show that it can be sublimed. Each molecule is in a cube that keeps it over 9 Å from its images, with a dipole correction. The crystal's k-mesh is 2×2×2 for its energies, in a primitive cell of 7.8×7.8×11.1 Å. PBE0's exact exchange is cut off at 7 Å in both phases. No larger or smaller molecule was tried in the vapour. Every method shares rev-vdW-DF2's harmonic vibrations. The crystal has no thermal expansion or disorder, which overstates the entropy of sublimation and the pressure. The gas is ideal, with one conformer and any mirror image. Above its melting point the real pressure is the liquid's, which is lower. The vibrations come from finite differences, of 0.007 Å in the gas and 0.007 Å in the crystal, in a cell of 204 atoms at one k-point, with Phonopy and no dipole–dipole correction. Imaginary modes count as real, and none as under 8 cm⁻¹. By our own approximation, each group that can turn has a weak further spring, so that its entropy tends to a free rotor's and doesn't grow without limit.", "known_errors": ["In a check against measurements, rev-vdW-DF2 met our marks for enthalpies and temperatures, but missed our mark for changes between like compounds. They're mostly halides, carbonyls, cyclopentadienyls and β-diketonates, with no amide or alkoxide. Some vibrations, single points and gases' shapes were redone after its first scores.", "On 69 measured crystals the enthalpy's mean error was 13% in rev-vdW-DF2, 13% in r²SCAN-D4, 19% in r²SCAN+rVV10 and 11% in PBE0-D4, with biases of +8%, +3%, +17% and +3%. Part of that is the measurements', as two of one compound differ by 13% on average, in the 39 that have several. In rev-vdW-DF2 the change between 92 like pairs was off by 14 kJ/mol (81% of its mean size), with the right sign in 40 of the 53 changes of 10 kJ/mol or more.", "On 29, the kelvins at which a measured pressure is reached were off by 8%, 12%, 8% and 12%, in that order of methods, and the pressures by a mean 1.0, 1.6, 1.0 and 1.7 powers of ten. For the 16 metal-organics, hypothetical packings included, log10 of the calculated pressure over the measured one averaged +1.2, +1.9, +0.1 and +2.4, and 9 M(acac)3's entropies of sublimation were 12 to 20% too high, which r²SCAN+rVV10's high enthalpies offset.", "Hypothetical packings were off by 24% in 25 enthalpies and 15% in 6 temperatures, in rev-vdW-DF2. The worst temperature, ZrBr4's, was off by -44%.", "A second DFT program, our DFT code, repeated 44 early crystals' static energies on the same structures. It differed by a mean 1.5% in r²SCAN+rVV10, but was always lower in rev-vdW-DF2: by 4 to 7% for compounds with carbon, and by up to 18% for halides.", "In small crystals, 680 eV (six tested) or finer grids (five) moved the static energies by 0.6% at most. Another 3 Å on the least vacuum and the mesh's least repeat (eleven) moved them by up to 0.3%, or 2% in SbI3. A larger cell for the vibrations moved six crystals' entropies by up to 1.6%, and their lowest optical modes by up to 7%, but in 39 whose first cell had forces of over 0.04 eV/Å it moved the entropy by up to 6%, and in 17 of those a low mode by 10 to 58%. ", "For a random 30 early molecules of over 35 atoms, a longer search of the gas's shapes, from another seed, gained at most 0.6 kJ/mol (0.3% of the static energy). "], "spin": {"net_unpaired_electrons": "0", "about": "No other spin of the crystal's own molecule was calculated."}, "sublimation": [{"change": "Mg(thf)(C5H5)2, crystal → Mg(thf)(C5H5)2, gas", "static_energy_kJ_per_mol": {"rev-vdW-DF2": 135.5, "r²SCAN-D4": 123.8, "r²SCAN+rVV10": 141.7, "PBE0-D4": 115.6, "range": "26.1 kJ/mol, 20% of their mean size"}, "enthalpy_at_298_K_kJ_per_mol": {"rev-vdW-DF2": 128.5, "r²SCAN-D4": 116.8, "r²SCAN+rVV10": 134.7, "PBE0-D4": 108.6, "range": "26.1 kJ/mol, 21% of their mean size"}, "entropy_at_298_K_and_1_bar_J_per_mol_K": 260, "zero_point_change_kJ_per_mol": -6.3}], "vapour_pressure_over_the_crystal": {"°C": [25, 75, 125, 175], "log10_Pa": {"r²SCAN-D4": [-1.9, 1.0, 3.2, 4.9], "r²SCAN+rVV10": [-5.0, -1.6, 0.9, 2.8], "PBE0-D4": [-0.4, 2.3, 4.3, 5.8]}, "K_at_which_it_is_133_Pa_(1_Torr)": {"rev-vdW-DF2": 409, "r²SCAN-D4": 371, "r²SCAN+rVV10": 429, "PBE0-D4": 345, "range": "84 K, 22% of their mean size"}}, "parts_of_the_first_static_energy_kJ_per_mol": {"parting_the_rigid_molecules_in_rev-vdW-DF2": 140.7, "their_relaxing_in_the_gas_in_rev-vdW-DF2": -5.2, "the_D4_term_of_r²SCAN-D4": 61.7, "the_D4_term_of_PBE0-D4": 103.5}, "in_rev-vdW-DF2": {"mean_bonds_Å": {"measured": {"Mg–O": 2.092, "Mg–C": 2.46}, "relaxed_crystal": {"Mg–O": 2.088, "Mg–C": 2.436}, "gas": {"Mg–O": 2.109, "Mg–C": 2.427}}, "crystal": {"density_g_per_cm3": 1.282, "short_contacts_between_molecules_Å": {"C···H": 2.62, "H···H": 2.22, "C···C": 3.51}, "lowest_optical_modes_at_Γ_cm-1": "39 44 50 51 54 68 69 76 79 83 88 93", "space_group": "C2/c", "hall_symbol": "-C 2yc", "cell_Å_and_degrees": [12.218, 9.633, 11.26, 90.0, 117.69, 90.0], "fractional_sites": "Mg 0.5000 0.6407 0.2500; O 0.5000 0.8574 0.2500; C 0.5270 0.9454 0.1600; C 0.4869 0.0906 0.1765; C 0.7892 0.0687 0.1034; C 0.8492 0.9526 0.1866; C 0.7819 0.1757 0.1864; C 0.8814 0.9891 0.3209; C 0.8401 0.1276 0.3211; H 0.4743 0.9030 0.0581; H 0.6270 0.9401 0.1916; H 0.3874 0.1058 0.1094; H 0.5398 0.1705 0.1554; H 0.2539 0.5736 0.9951; H 0.8698 0.8544 0.1534; H 0.2412 0.7780 0.1537; H 0.9312 0.9240 0.4091; H 0.3487 0.6853 0.4085"}, "gas": {"Mg(thf)(C5H5)2": {"search": "The learned potential OrbMol-v2 relaxed 16 shaken starts, with any groups turned, and no other isomer tried. DFT relaxed the shape that it has in the crystal's start, and the potential's lowest. They ended within 0.3 kJ/mol. One ring was then turned halfway to its next atom and it was relaxed again, which gained under 0.3 kJ/mol, if anything.", "ligand_atoms_at_bonding_distance": "Mg has 10 C and 1 O", "dipole_D": 6.13, "symmetry_within_0.3_Å": {"symmetry_number": 2, "is_chiral": true}, "lowest_modes_cm-1": "2 22 29 30 70 81 84 103 150 154 158 192", "structure_Å": "Mg -0.474 0.459 -0.274; O 0.926 -0.895 0.535; C 0.723 -1.674 1.748; C 2.232 -1.183 -0.041; C 1.839 -2.710 1.738; C 2.977 -1.948 1.045; C -2.264 -1.030 -0.958; C -2.402 0.210 -1.646; C -1.083 -1.661 -1.429; C -1.292 0.353 -2.517; C -0.470 -0.802 -2.377; C 0.659 2.582 0.030; C -0.732 2.821 -0.165; C 0.817 1.918 1.275; C -1.430 2.279 0.945; C -0.471 1.712 1.833; H -0.290 -2.103 1.705; H 0.794 -0.990 2.612; H 2.080 -1.789 -0.951; H 2.696 -0.223 -0.315; H 1.545 -3.587 1.140; H 2.099 -3.051 2.749; H 3.455 -1.248 1.749; H 3.752 -2.607 0.631; H -2.969 -1.442 -0.237; H -3.210 0.927 -1.517; H -0.703 -2.629 -1.103; H -1.106 1.193 -3.184; H 0.442 -1.006 -2.938; H 1.461 2.901 -0.635; H -1.182 3.320 -1.021; H 1.763 1.604 1.715; H -2.508 2.301 1.097; H -0.691 1.247 2.794"}}}, "doubts": ["Some of these results are doubtful; see the notes after them."], "notes_on_the_results": {"doubts": ["Free Mg(thf)(C5H5)2 has 1 mode under 15 cm⁻¹ in size. Unless it's only a group's turning, such a mode swings too far in the harmonic model, and each may overstate the pressure two to four times."]}, "run_times": ["r²SCAN single point on a molecule, to choose its spin, in VASP (34 atoms): 68 s on 16 vCPUs (Intel Xeon).", "rev-vdW-DF2 relaxation of a crystal and its cell in VASP (68 atoms): 578 s on 16 vCPUs (Intel Xeon).", "rev-vdW-DF2 force constants of a crystal by finite differences in VASP, 2 runs (204 atoms): 2,260 to 2,915 s each on 32 vCPUs (Intel Xeon).", "phonons and free energies from the force constants, in Phonopy (68 atoms): 4 s on 4 vCPUs (AMD EPYC).", "single points on a crystal, up to r²SCAN+rVV10, in VASP (68 atoms): 208 s on 16 vCPUs (Intel Xeon).", "single points on a crystal, up to PBE0, in VASP (68 atoms): 1,270 s on 16 vCPUs (AMD EPYC).", "rev-vdW-DF2 single point on a molecule in its crystal's shape, in VASP (34 atoms): 120 s on 16 vCPUs (AMD EPYC).", "a search of a molecule's shapes, with the learned potential OrbMol-v2 (34 atoms): 83 s on 8 vCPUs (Intel Xeon).", "rev-vdW-DF2 relaxation of a molecule in VASP, 3 runs (34 atoms): 833 to 1,505 s each on 16 vCPUs (AMD EPYC, Intel Xeon).", "rev-vdW-DF2 force constants of a molecule by finite differences in VASP, 3 runs (34 atoms): 1,784 to 1,935 s each on 16 vCPUs (AMD EPYC, Intel Xeon).", "single points on a molecule, up to r²SCAN+rVV10, in VASP (34 atoms): 373 s on 16 vCPUs (Intel Xeon).", "single points on a molecule, up to PBE0, in VASP (34 atoms): 266 s on 16 vCPUs (AMD EPYC)."]}